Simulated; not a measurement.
{"what": "Modifying a surface, as before an etch: added F, on bare Al(100)", "coverage": "8 F atoms in the cell, which is 6.3 per nm², or 1/2 for each (1×1) cell of the unreconstructed face", "series": "The coverage changes, through 1, 4, 8, 12, 16, 24 and 32 in the cell.", "method": "Plane-wave PAW DFT in our DFT code, with a smooth cutoff centred on 570 eV, a Γ-centred 3×3 mesh, a dipole correction, and Gaussian smearing of 0.2 eV, extrapolated to zero. Slabs and gases were relaxed in r²SCAN+rVV10. RPBE and rev-vdW-DF2 are single points on the r²SCAN+rVV10 structures and lattice, and of those only rev-vdW-DF2 has dispersion. The cell keeps the untreated lattice, so a modified layer can be strained. Energies have no zero-point, thermal or spin–orbit terms, and none is a barrier. Each slab's energy had a search for lower electronic states, spin-polarised ones included. Each gas is the lowest of a few shapes, in each functional's own lowest spin, which needn't be the measured ground state.", "starting_surface": "Al₈₀, over 127.3 Å². The slab was cut from the bulk crystal, with 5 atomic layers. The lowest 2 are held at the bulk's places.", "search": "Basin hopping with short anneals, on the learned potentials PET-MAD-XS and PET-MAD-S (1.6), which have no spin, tried 13,954 structures, with the added atoms on the surface, in its bonds and beneath it. From the lowest, 200 more were tried on another learned potential. The lowest structures with other added elements were also tried here, first on a learned potential. The surface's own atoms could move, but none was added or lost. A structure didn't count if a molecule had come off, if two like added atoms had bonded, if one lay among the held atoms, or if it stood over 6 Å above the starting top. DFT calculated 20 of them and relaxed 6, with PET-MAD-S choosing the optimiser's steps. DFT ranked them without spin, apart from the few that had a search for lower states. The lowest in this cell needn't be the real surface's form, nor one that it can reach.", "known_errors": "This kind's check against measurements passed for structures, and missed for energies and levels. In r²SCAN+rVV10, 25 bond lengths of adatoms on metals, Si and Ge were off by a mean 1.3% (0.03 Å), and the commonest site was right in all 30 layers, though for I on Ni(100) the lowest structure was a rebuilt one, and not the measured overlayer. It overbound H, O, Cl and I on metals by a mean 12% of the bond to the free atom (0.41 eV in 14 cases, against a mark of 8%), and by 28% in the four with a halogen. On those 14, rev-vdW-DF2 erred by 12% and RPBE by 5%. They take the lowest calculated coverage, which can be below the measured one. In r²SCAN+rVV10, eight changes of a work function, ionisation energy or electron affinity were off by a mean 38% (0.51 eV, against a mark of 25%), and 11 of 12 measured signs were right. The largest error was 87% (2.6 eV), for O on diamond, where the search found a rebuilt layer that the real surface needn't have. Against nine measured enthalpies of reactions among main-group gases, the bare electronic energies were off by a mean 2% (0.16 eV) in r²SCAN+rVV10, 8% in RPBE, 5% in rev-vdW-DF2 and 2% in HSE06. Against four of tungsten's fluorides, which also lack spin–orbit coupling, r²SCAN+rVV10 overbound by a mean 7% (0.9 eV). Removal energies haven't been checked against measurements, and aren't etch rates. They can jump by several eV between coverages, with how well the hole heals. Of about 1,600 whose remaining atoms another calculation also reached, a fifth were over 10% lower with the rest in its lowest known form. RPBE's removal energies can be far below the others'. In one test each on Si, TiN and HfO₂, relaxing the slabs in RPBE at its own volume raised them by 1, 5 and 19% (up to 0.65 eV), which closed under a fifth of that difference. A second search, twice as hard and from another seed, ended over 0.05 eV a cell above or below the first in 3 of 78 plain overlayers, and in 33 of 76 rebuilt layers. Those 33 differed by a median 3% of the mean reaction energy (0.04 eV), and four by over 10%. On the same structures and one k-point, VASP differed from our DFT code by a mean 0.7% in both 173 reaction energies (0.01 eV) and 100 removal energies (0.03 eV). Lower structures can still have been missed. A rebuilt layer's shift of levels depends on the structure that its search ended in, which all the methods share. In 76 such layers a second search moved it by a mean 22% (0.24 eV) in r²SCAN+rVV10, and by up to 2 eV, with a change of sign. It moved 78 plain overlayers' shifts by a mean 4%, and seven of those by 0.05 to 0.5 eV.", "lowest_structure_in_r²SCAN+rVV10": "Back bonds broken in the cell: 15. Added atoms that lie beneath a neighbour: 0. Atoms other than H, N, O, S and halogens that lie over 1.2 Å from the starting places that they best match: 2 Al (up to 2.0 Å; 2 lifted by over 1.5 Å, and at most 1.9).", "reaction_energies_eV (negative is downhill)": [{"reaction": "1/2 F₂(g) → F(surface)", "mean_from_the_starting_surface": {"r²SCAN+rVV10": -4.76, "RPBE": -4.18, "rev-vdW-DF2": -4.52}, "methods_on_its_sign": "they agree", "mean_from_4_to_8_in_the_cell": {"r²SCAN+rVV10": -4.89, "RPBE": -4.23, "rev-vdW-DF2": -4.6}}, {"reaction": "F(g) → F(surface)", "mean_from_the_starting_surface": {"r²SCAN+rVV10": -5.63, "RPBE": -5.16, "rev-vdW-DF2": -5.7}, "methods_on_its_sign": "they agree"}, {"reaction": "HF(g) → F(surface) + 1/2 H₂(g)", "mean_from_the_starting_surface": {"r²SCAN+rVV10": -1.95, "RPBE": -1.48, "rev-vdW-DF2": -1.81}, "methods_on_its_sign": "they agree"}], "taking_off_an_atom": {"about": "The energy to take one atom of the surface into the gas, alone or with ligands from within 5 Å. PET-MAD-S ranked up to 12 unlike atoms that have enough within that reach, mostly with only their own and the nearest others, and DFT relaxed what the easiest of those left behind. That had no further search, so each value is an upper bound on its reaction's energy in this cell. A lone atom was taken from a modified site. Bonds and moves are net changes, since a like atom can drop into the hole. Only these products were tried.", "from_this_surface": [{"leaves_as": "AlF(g)", "its_unpaired_electrons_in_r²SCAN+rVV10": 0, "energy_eV": {"r²SCAN+rVV10": 3.14, "RPBE": 2.02, "rev-vdW-DF2": 2.42}, "methods_on_the_sign": "they agree", "bonds_cut": {"Al–Al": 7, "Al–F": 2}, "net_bonds_gained_by_the_rest": {"Al–Al": 1}, "its_ligands": "It had none of its 1 ligand, and took 1 from other atoms.", "atoms_tried": 9, "largest_move_of_the_rest_Å": 1.0}, {"leaves_as": "AlF₃(g)", "its_unpaired_electrons_in_r²SCAN+rVV10": 0, "energy_eV": {"r²SCAN+rVV10": 2.36, "RPBE": 1.19, "rev-vdW-DF2": 1.94}, "methods_on_the_sign": "they agree", "bonds_cut": {"Al–Al": 8, "Al–F": 5}, "net_bonds_gained_by_the_rest": {"Al–Al": 7}, "its_ligands": "It had none of its 3 ligands, and took 3 from other atoms.", "atoms_tried": 7, "largest_move_of_the_rest_Å": 2.07}], "from_the_starting_surface": [{"leaves_as": "Al(g)", "its_unpaired_electrons_in_r²SCAN+rVV10": 1, "energy_eV": {"r²SCAN+rVV10": 4.15, "RPBE": 3.53, "rev-vdW-DF2": 3.69}, "methods_on_the_sign": "they agree", "bonds_cut": {"Al–Al": 8}, "atoms_tried": 1, "largest_move_of_the_rest_Å": 0.09}]}, "the_modified_layer": {"about": "All in r²SCAN+rVV10, as means over each group. For the surface's own atoms, two numbers are the values before and after the modification. Bonds are judged by distance. A back bond joins two of the starting surface's atoms, other than H and terminal groups, and counts as broken once it's 25% longer or another atom has gone into it. ICOHP (more negative for a stronger covalent bond, and not a bond energy) and the bond order ICOBI come from our DFT code's own, still provisional projection, and compare only between bonds of the same elements. Bader's charges are left out where their basins are in doubt. Löwdin's depend on the projection, and show only trends.", "added_atoms": [{"atoms": "6 F, bonded to 2 Al", "height_over_those_Å": 0.45, "Löwdin_charge_e": -0.46, "F–Al": {"length_Å": 1.816, "range_Å": [1.79, 1.85], "ICOHP_eV": -4.92, "ICOBI": 0.37}}, {"atoms": "2 F, bonded to 1 Al", "height_over_those_Å": 1.63, "Löwdin_charge_e": -0.54, "F–Al": {"length_Å": 1.637, "ICOHP_eV": -7.66, "ICOBI": 0.67}}], "lowest_and_highest_added_atom_over_the_starting_top_Å": [1.31, 3.57], "mean_distance_to_the_nearest_like_added_atom_Å": {"F": 2.55}, "the_surface's_atoms": [{"atoms": "2 Al, bonded to 1 F of the added atoms", "rise_Å": 0.01, "Bader_charge_e": [0.0, null], "change_of_Löwdin_charge_e": 0.37, "back_bonds_an_atom": {"before": 8.0, "kept": 7.0, "broken": 1.0}, "kept_back_bonds": {"to": "Al", "length_Å": [2.842, 2.845], "ICOHP_eV": [-1.99, -2.07], "ICOBI": [0.31, 0.309]}}, {"atoms": "2 Al, bonded to 2 F of the added atoms", "rise_Å": 0.04, "Bader_charge_e": [0.0, null], "change_of_Löwdin_charge_e": 0.64, "back_bonds_an_atom": {"before": 8.0, "kept": 6.0, "broken": 2.0}, "kept_back_bonds": {"to": "Al", "length_Å": [2.846, 2.877], "ICOHP_eV": [-1.89, -2.0], "ICOBI": [0.297, 0.288]}}, {"atoms": "1 lifted Al, bonded to 3 F of the added atoms", "rise_Å": 1.66, "Bader_charge_e": [0.0, null], "change_of_Löwdin_charge_e": 1.23, "back_bonds_an_atom": {"before": 8.0, "kept": 1.0, "broken": 7.0}, "kept_back_bonds": {"to": "Al", "length_Å": [2.82, 2.54], "ICOHP_eV": [-2.58, -4.66], "ICOBI": [0.39, 0.678]}}, {"atoms": "1 lifted Al, bonded to 5 F of the added atoms", "rise_Å": 1.94, "Bader_charge_e": [0.0, null], "change_of_Löwdin_charge_e": 1.57, "back_bonds_an_atom": {"before": 8.0, "kept": 0.0, "broken": 8.0}}], "broken_back_bonds_in_the_cell": 15}, "levels_eV": {"work_function_before_and_after": {"r²SCAN+rVV10": [4.42, 5.28], "RPBE": [4.24, 5.11], "rev-vdW-DF2": [4.44, 5.34]}, "its_change": {"r²SCAN+rVV10": 0.86, "RPBE": 0.87, "rev-vdW-DF2": 0.9}}, "other_structures": {"others_that_r²SCAN+rVV10_relaxed_to_within_0.01_to_0.2_eV_a_cell": 3, "some_with_other_sites_or_bonds (which needn't be the next lowest)": [{"r²SCAN+rVV10_energy_above_this_one_eV_a_cell": 1.15, "added_atoms": "8 F bonded to 2 Al. Broken bonds of the surface's own: 0."}]}, "structure": {"about": "Relaxed in r²SCAN+rVV10, in Cartesian Å, and without its 48 deepest atoms.", "cell": [[11.281, 0.0, 0.0], [0.0, 11.281, 0.0], [0.0, 0.0, 27.0]], "added": ["F 7.03 1.41 13.62", "F 8.41 7.05 13.34", "F 8.79 1.41 11.52", "F 5.29 1.41 11.52", "F 7.04 3.13 11.44", "F 7.04 10.97 11.44", "F 7.09 5.69 11.37", "F 7.09 8.41 11.37"], "others": ["Al 7.04 1.41 11.99", "Al 8.20 7.05 11.72", "Al 7.04 9.75 10.10", "Al 7.04 4.35 10.10", "Al 9.90 1.41 10.07", "Al 4.18 1.41 10.07", "Al 1.41 1.41 10.06", "Al 1.40 9.86 10.04", "Al 1.40 4.24 10.04", "Al 1.46 7.05 10.03", "Al 4.14 9.80 9.98", "Al 4.14 4.30 9.98", "Al 4.16 7.05 9.97", "Al 10.04 7.05 9.96", "Al 9.96 9.86 9.96", "Al 9.96 4.24 9.96", "Al 5.65 2.81 8.09", "Al 5.65 0.01 8.09", "Al 8.44 0.02 8.08", "Al 8.44 2.80 8.08", "Al 5.65 5.66 8.03", "Al 5.65 8.44 8.03", "Al 8.46 8.44 8.03", "Al 8.46 5.66 8.03", "Al 2.80 0.00 7.98", "Al 2.80 2.82 7.98", "Al 0.03 0.01 7.98", "Al 0.03 2.81 7.98", "Al 0.03 5.63 7.97", "Al 0.03 8.47 7.97", "Al 2.79 5.64 7.95", "Al 2.79 8.46 7.95"]}, "run_times": ["r²SCAN+rVV10 relaxation of the starting surface in our DFT code, with other functionals' single points (80 atoms): 483 s on 16 vCPUs (AMD EPYC).", "r²SCAN+rVV10 relaxations of a gas in our DFT code, with other functionals' single points, 7 runs (1 to 4 atoms): 29 to 1,851 s each on 8 vCPUs (AMD EPYC, Intel Xeon).", "relaxations with the treatment undone, on the learned potential PET-MAD-S (1.6): 51 s on 32 vCPUs (AMD EPYC 9755).", "r²SCAN+rVV10 relaxations of the surfaces that products leave behind, in our DFT code, with other functionals' single points, 2 runs (79 to 86 atoms): 446 to 1,300 s each on 32 vCPUs (AMD EPYC 9755, Intel Xeon).", "basin hopping on the learned potentials PET-MAD-XS and PET-MAD-S (1.6), 2 runs (88 atoms): 1,501 to 2,166 s each on 16 vCPUs (AMD EPYC).", "random changes to structures, with no calculation: 8 s on 4 vCPUs (Intel Xeon).", "relaxations with a learned potential, and not DFT, 4 runs (88 atoms): 1 to 31 s each on one shared H100.", "r²SCAN+rVV10 relaxations of a coverage's candidates in our DFT code, with other functionals' single points (88 atoms): 2,088 s on 32 vCPUs (Intel Xeon)."]}